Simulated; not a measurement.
{"formula": "Hf2MnFe", "space_group": "Fm-3m", "property": "relaxed structure and formation energy", "method": {"name": "r²SCAN", "program": "our DFT code", "known_error": "On magnetic metals in our tests, it missed measured formation enthalpies by 0.08 eV per atom and volumes by 2% on average. Its competing phases and elements may have used any of our builds. Put on one zero, their energies agreed within 0.13 meV per atom in nine of ten, but about one magnetic run in fifty ended in another state."}, "notes": ["A learned potential took the relaxation's first steps, and DFT finished it. No distortion of lower symmetry was looked for, except any that an order of spins or orbitals brings, so the crystal may be unstable against one.", "The values with spin–orbit coupling rest on a further run, with no atom moved and the spins started along c. All the others leave it out. In our tests on six compounds, our DFT code and VASP differed by 0.01 eV per atom on average in the coupling's effect on the formation energy.", "The hull is built from a list of measured and predicted phases of these elements, in the same method. Most of those were relaxed by a learned potential and then loosely by DFT, which in a few left the potential's cell as it was.", "In our tests the cohesive energies of 22 transition metals missed by 0.4 eV per atom on average, and a compound carries its elements' errors in proportion.", "The states at the Fermi level are averaged over about 0.1 eV.", "Our list of phases has no other structure of this formula, so none was compared.", "r²SCAN puts the magnetic metals Cr, Fe and Co too low in energy beside many of their compounds, so one that has been made can seem unstable, most of all where that element is among its competing phases. In our tests, the formation energies of CoSb, Co₂P, Zr₂Co, HfCo₂, FeGe, FeSi and Cr₃Si lay about 0.1 to 0.2 eV per atom above measured ones, but those of Pt's alloys with Cr or Fe (CrPt₃, FePt, FePt₃ and Fe₃Pt) lay about as far below.", "r²SCAN can give a metal moments that are too large, or that the real one lacks, and can choose the wrong order."], "structure": {"cell": {"a": 6.494}, "sites": [["Hf", "8c", 0.25, 0.25, 0.25], ["Mn", "4a", 0, 0, 0], ["Fe", "4b", 0.5, 0.5, 0.5]], "relaxed_in": "r²SCAN", "before_relaxation": {"source": "a calculated one from the Alexandria database", "space_group": "Fm-3m", "cell": {"a": 6.286}, "sites": [["Hf", "8c", 0.25, 0.25, 0.25], ["Mn", "4a", 0, 0, 0], ["Fe", "4b", 0.5, 0.5, 0.5]]}}, "values": {"formation_energy_eV_per_atom": -0.053, "energy_above_hull_meV_per_atom": 115, "cohesive_energy_eV_per_atom": 5.21, "band_gap_eV": 0.0, "states_at_fermi_level_per_eV_per_atom": 1.03, "unenhanced_sommerfeld_coefficient_mJ_per_K2_per_mol_of_atoms": 2.43, "density_g_per_cm3": 11.35, "volume_Å3_per_atom": 17.12, "magnetic_order": "ferromagnetic", "kind_of_order_is_decided_in_this_method": true, "net_moment_μB_per_formula_unit": 3.71, "formation_energy_with_spin_orbit_eV_per_atom": -0.066, "band_gap_with_spin_orbit_eV": 0.0, "states_at_fermi_level_with_spin_orbit_per_eV_per_atom": 0.97, "dimensions_of_bonding": 3, "is_polar": false, "nearest_neighbours_Å": {"Hf–Fe": 2.81, "Hf–Mn": 2.81}, "neighbours": {"Hf": "4 Mn at 2.81 Å, 4 Fe at 2.81 Å and 6 Hf at 3.25 Å", "Mn": "8 Hf at 2.81 Å and 6 Fe at 3.25 Å", "Fe": "8 Hf at 2.81 Å and 6 Mn at 3.25 Å"}, "lowest_mixture_of_other_formulas": [{"formula": "HfFe2", "space_group": "Fd-3m", "share_of_atoms": 0.375, "formation_energy_eV_per_atom": -0.256, "structure_is_from": "the Materials Project"}, {"formula": "HfMn2", "space_group": "P6_3/mmc", "share_of_atoms": 0.375, "formation_energy_eV_per_atom": -0.192, "structure_is_from": "the Materials Project"}, {"formula": "Hf", "share_of_atoms": 0.25}], "energy_above_that_mixture_meV_per_atom": 115}, "notes_on_the_results": {"notes": ["The formation energy is relative to hcp Hf, antiferromagnetic δ-Mn (lower in r²SCAN than its usual form) and ferromagnetic bcc Fe."]}, "run_times": {"relaxation_and_ground_state": ["The learned potential PET-OMat, first guess at the structure, which DFT may not use (4 atoms): 7 s on 4 vCPUs (AMD EPYC).", "Our DFT code, r²SCAN single point, 5 runs (spin-polarised): from 8 s (4 atoms, 5×5×5 k-mesh) to 4.5 min (8 atoms, 256 k-points, light settings) on 4 vCPUs (AMD EPYC), summing to 5.1 min.", "Our DFT code, r²SCAN single point (16 atoms, 128 k-points, spin-polarised, light settings): 92 s on 16 vCPUs (AMD EPYC).", "Our DFT code, r²SCAN relaxation, 3 runs (4 atoms): from 12 s (8×8×8 k-mesh, spin-polarised, 5 steps) to 17 s (3,456 k-points, 5 steps) on 4 vCPUs (AMD EPYC), summing to 44 s.", "Our DFT code, r²SCAN relaxation, 4 runs (spin-polarised): from 12 s (4 atoms, 3,456 k-points, 4 steps) to 17 s (8 atoms, 256 k-points, 6 steps) on 16 vCPUs (AMD EPYC), summing to 60 s.", "Our DFT code, r²SCAN single point, 16 runs: from 5 s (4 atoms, 8×8×8 k-mesh, light settings) to 54 s (16 atoms, 128 k-points, spin-polarised, light settings) on 4 vCPUs (AMD EPYC), summing to 5.7 min.", "Our DFT code, r²SCAN single point (8 atoms, 1,728 k-points, spin-polarised): 37 s on 16 vCPUs (AMD EPYC).", "Our DFT code, r²SCAN relaxation (8 atoms, 294 k-points, spin-polarised, 13 steps): 1.9 min on 16 vCPUs (AMD EPYC).", "Our DFT code, r²SCAN single point with band energies (4 atoms, 15×15×15 k-mesh, bands at 108 k-points, spin-polarised): 25 s on 4 vCPUs (AMD EPYC).", "Our DFT code, r²SCAN single point with density of states (4 atoms, 2,000 k-points, spin-polarised): 20 s on 4 vCPUs (AMD EPYC).", "Our DFT code, r²SCAN+SOC single point with density of states (4 atoms, 2,000 k-points): 33 s on 16 vCPUs (AMD EPYC).", "Together these used 2.3 vCPU-hours."]}}